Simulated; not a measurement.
{"material": "amorphous SiO₂/largely crystalline HfO₂ with an oxide layer of 75% In and 25% V", "family": "dipole layers between amorphous silica and largely crystalline hafnia", "design": {"dopant": "In", "codopant": "V", "share": 25}, "added_cations_1e14_per_cm2": {"In": 5.44, "V": 1.81}, "method": "Learned potentials made this structure. NEP89 quenched the two films, and PET-MAD relaxed them, and then, with every mass set to 25 u, melted the middle of the stack at 5000 K, held it at 3200 K for 4.5 ps, cooled it to 1400 K in 9 ps and then to 100 K, and relaxed it. r²SCAN at 500 eV (PAW, Γ point, dipole correction) then relaxed it for up to 12 steps, towards 0.12 eV/Å. Atoms tagged 0 stayed where the potentials put them, and those tagged 2 moved as one body. The undoped stacks' and crystalline oxides' values were calculated beforehand in the DFT code, with the same PAW files. A threshold shift is the vacuum step of a blank, which is the same stack with a layer of HfO₂, less this stack's.", "check_against_measurements": "This method missed its check: for six elements, differences between mean shifts were 0.32 V off, where 0.25 was allowed and predicting no change gives 0.44. That supports a large change's direction, and not its size. The other quantities are unchecked. No measured shift was compared for In. No measured shift was compared for V.", "limits": "There is no silicon channel, gate metal or fixed charge, and the layer was put at the interface by hand. The potentials have no explicit long-range electrostatics. PET-MAD's energies favour large dipoles more than r²SCAN's do, so it probably exaggerates differences between layers. The slab's free faces can set its gap. The melt's height is fixed by an assumed volume for each oxide, which the added thickness mostly repeats.", "note": "This is one small glass. Its step scatters from glass to glass by 0.6 to 1.2 V, depending on the layer, so only the mean of many is a prediction. A state's shares are as the DFT code divides it among the atoms, and another division would give other shares.", "zero_of_the_shifts": "The blank only adds HfO₂ to HfO₂, which should shift nothing, yet its vacuum step lies 0.26 ± 0.05 V from that of the stack with no layer, for an unknown cause. So the zero of these shifts is unsure by about that much, and those from the blank were mostly more negative than the measured ones. This layer's mean shift is negative from the blank and positive from the stack with no layer, so the calculation doesn't show which way it moves a threshold.", "threshold_shift_of_all_cells_V": {"mean": -0.093, "standard_error": 0.066, "cells": 123, "mean_from_the_stack_with_no_layer": 0.174}, "left_out_of_the_mean_because": "the gap was under 0.2 eV", "r2SCAN": {"vacuum_step_hafnia_less_silica_eV": -3.089, "slab_gap_eV": 0.024, "highest_filled_state_shares": {"Si": 0.04, "O": 0.96, "Hf": 0.0, "In": 0.0, "V": 0.0}, "lowest_empty_state_shares": {"Si": 0.02, "O": 0.26, "Hf": 0.0, "In": 0.03, "V": 0.69}, "threshold_shift_V": 1.237, "largest_force_left_eV_per_angstrom": 0.106, "dopants": {"In": {"effective_coordination_number": 4.39, "oxygen_bond_angstrom": 2.105, "share_of_its_oxygens_on_Si": 0.3, "share_of_its_oxygens_on_Hf": 0.57}, "V": {"effective_coordination_number": 3.81, "oxygen_bond_angstrom": 1.72, "share_of_its_oxygens_on_Si": 0.62, "share_of_its_oxygens_on_Hf": 0.0}}, "Si_O_Si_bridges": 41, "oxygens_on_one_Si": 14, "O_O_bonds": 0}, "structure_from_the_learned_potentials": {"cell_angstrom": [10.5, 10.5, 29.0], "elements": "Si Si Si O O O O O Si O O O O O O O O O Si O Si O O O Si O O O O O Si O Si O O Si Si O Si Si Si O O O Si O O O Si O O Si O Si Si O O O O O O O O Si O O O Si Si O Si Si Hf O O Hf Hf O Hf O O O O O O Hf O Hf O Hf Hf O O Hf Hf O O O O Hf O O Hf O O O O Hf Hf Hf O Hf O O O O O Hf O O O O O Hf O Hf Hf O Hf O O O Hf O Hf O O O O O Hf O O O O O In O O In O In V O O O V In O In O In O O O O", "tags": "1010001100100101101101001010101101011000111101100110110100011001010110001221222122211212222212121222111211211122111121211121212211112222212111211111111111111111111111", "positions_angstrom": [[4.878, 8.651, 11.066], [5.356, 6.507, 5.751], [5.381, 1.993, 9.076], [4.18, 5.397, 5.59], [1.628, 4.806, 5.519], [1.114, 8.47, 7.685], [6.722, 1.651, 12.596], [3.751, 5.389, 10.32], [8.049, 5.33, 5.963], [6.78, 2.412, 8.416], [7.528, 3.901, 13.974], [6.089, 2.103, 5.899], [2.906, 4.525, 7.814], [4.533, 8.56, 18.241], [0.042, 10.028, 5.887], [8.259, 3.478, 11.534], [5.057, 3.453, 9.675], [6.75, 5.894, 5.158], [2.772, 5.625, 9.027], [5.951, 9.616, 11.82], [1.043, 8.726, 6.093], [5.468, 8.094, 9.676], [2.514, 9.02, 5.534], [9.442, 9.755, 8.219], [2.029, 2.35, 12.014], [4.476, 9.098, 7.437], [3.413, 9.284, 10.892], [7.927, 3.803, 6.471], [4.861, 7.34, 12.101], [8.487, 1.21, 6.668], [8.694, 4.943, 11.027], [1.787, 0.807, 11.592], [0.017, 8.71, 8.843], [10.004, 5.522, 11.762], [3.513, 2.834, 5.877], [4.102, 10.458, 14.506], [7.912, 2.727, 12.934], [0.571, 7.324, 5.433], [4.574, 1.642, 6.25], [4.758, 7.742, 8.271], [5.588, 0.703, 11.967], [4.495, 3.679, 14.638], [5.305, 1.051, 10.402], [8.34, 0.164, 15.363], [0.358, 5.767, 5.872], [1.036, 3.462, 11.386], [0.819, 9.309, 10.126], [5.62, 6.753, 7.334], [9.351, 6.058, 8.397], [1.368, 5.62, 9.88], [8.863, 4.92, 9.439], [4.083, 9.208, 5.856], [3.511, 2.899, 11.618], [1.059, 5.118, 11.431], [9.804, 0.37, 7.09], [9.674, 7.391, 9.241], [4.896, 7.964, 5.132], [0.142, 5.61, 7.492], [4.504, 1.344, 7.855], [9.165, 1.912, 13.57], [1.985, 2.574, 13.652], [0.369, 1.413, 7.795], [4.37, 0.25, 5.433], [4.385, 4.076, 10.972], [9.456, 5.36, 5.136], [1.511, 8.742, 12.59], [3.315, 7.041, 8.438], [1.844, 9.663, 11.325], [9.512, 1.234, 15.017], [8.207, 6.273, 7.283], [3.06, 4.377, 6.191], [7.349, 2.369, 6.88], [6.22, 7.37, 18.418], [9.893, 5.203, 23.812], [6.396, 8.01, 23.867], [8.162, 10.181, 19.821], [1.146, 9.161, 23.436], [9.895, 10.453, 23.813], [8.143, 3.91, 23.441], [0.897, 3.447, 18.263], [1.145, 7.691, 22.046], [1.143, 5.166, 21.854], [2.893, 5.203, 23.807], [3.232, 6.688, 15.47], [1.361, 8.737, 17.806], [2.895, 1.327, 22.337], [4.492, 6.048, 18.123], [8.147, 9.16, 23.44], [6.392, 2.76, 23.868], [6.394, 1.324, 22.343], [1.144, 3.911, 23.435], [8.142, 2.439, 22.054], [6.368, 3.776, 20.005], [2.895, 6.577, 22.337], [8.093, 4.965, 19.766], [4.653, 10.416, 21.855], [6.39, 1.005, 20.248], [2.896, 8.013, 23.863], [4.65, 5.167, 21.856], [4.645, 3.911, 23.438], [2.797, 3.797, 20.024], [2.95, 6.31, 20.218], [1.173, 10.169, 19.629], [8.145, 7.69, 22.051], [8.054, 0.824, 18.197], [6.287, 6.283, 20.17], [8.144, 5.164, 21.857], [2.872, 7.446, 18.56], [10.054, 7.348, 18.202], [9.78, 2.338, 18.384], [4.647, 7.691, 22.049], [9.892, 1.325, 22.34], [2.97, 9.321, 14.766], [7.03, 8.535, 16.933], [1.202, 6.182, 18.259], [8.158, 6.49, 18.363], [8.144, 10.414, 21.858], [6.309, 2.276, 18.563], [6.394, 5.201, 23.815], [9.956, 1.024, 20.096], [2.774, 8.951, 19.96], [9.713, 3.728, 19.988], [1.143, 10.416, 21.853], [6.722, 0.057, 16.438], [9.898, 8.012, 23.864], [4.653, 10.066, 19.7], [4.648, 9.161, 23.438], [1.142, 2.44, 22.046], [1.016, 4.814, 19.789], [1.174, 0.871, 17.946], [5.189, 0.56, 18.06], [9.926, 6.284, 20.164], [6.396, 6.574, 22.341], [4.645, 2.441, 22.048], [9.894, 6.576, 22.339], [6.395, 10.451, 23.816], [2.896, 10.453, 23.806], [9.463, 2.409, 16.208], [2.893, 2.763, 23.861], [6.57, 8.949, 19.696], [4.555, 4.771, 19.797], [2.953, 0.953, 20.003], [9.895, 2.762, 23.865], [9.697, 7.318, 16.25], [5.528, 9.976, 15.01], [2.029, 5.668, 12.58], [7.655, 3.665, 15.972], [4.603, 3.335, 18.206], [6.442, 2.09, 16.478], [4.497, 5.254, 16.064], [6.723, 6.667, 13.923], [7.814, 7.075, 15.64], [6.144, 6.171, 12.437], [9.804, 9.034, 19.372], [7.475, 6.061, 11.372], [3.469, 1.109, 15.548], [3.113, 2.78, 14.962], [2.724, 2.41, 18.364], [6.584, 5.513, 16.411], [2.512, 7.345, 13.669], [8.058, 3.556, 18.125], [1.617, 10.085, 16.194], [0.425, 0.516, 14.937], [4.309, 0.659, 13.038], [5.354, 4.639, 12.201], [2.504, 3.49, 16.316]]}, "structure_after_r2SCAN": {"cell_angstrom": [10.5, 10.5, 29.0], "elements": "Si Si Si O O O O O Si O O O O O O O O O Si O Si O O O Si O O O O O Si O Si O O Si Si O Si Si Si O O O Si O O O Si O O Si O Si Si O O O O O O O O Si O O O Si Si O Si Si Hf O O Hf Hf O Hf O O O O O O Hf O Hf O Hf Hf O O Hf Hf O O O O Hf O O Hf O O O O Hf Hf Hf O Hf O O O O O Hf O O O O O Hf O Hf Hf O Hf O O O Hf O Hf O O O O O Hf O O O O O In O O In O In V O O O V In O In O In O O O O", "tags": "1010001100100101101101001010101101011000111101100110110100011001010110001221222122211212222212121222111211211122111121211121212211112222212111211111111111111111111111", "positions_angstrom": [[4.815, 8.59, 11.066], [5.356, 6.507, 5.751], [5.392, 1.96, 9.056], [4.18, 5.397, 5.59], [1.628, 4.806, 5.519], [1.114, 8.47, 7.685], [6.782, 1.525, 12.556], [3.742, 5.36, 10.296], [8.049, 5.33, 5.963], [6.78, 2.412, 8.416], [7.748, 3.725, 13.872], [6.089, 2.103, 5.899], [2.906, 4.525, 7.814], [4.751, 7.916, 17.882], [0.042, 10.028, 5.887], [8.276, 3.362, 11.4], [4.999, 3.407, 9.616], [6.75, 5.894, 5.158], [2.757, 5.62, 9.012], [5.929, 9.521, 11.793], [1.043, 8.726, 6.093], [5.449, 8.021, 9.701], [2.514, 9.02, 5.534], [9.442, 9.755, 8.219], [1.978, 2.251, 11.979], [4.476, 9.098, 7.437], [3.39, 9.283, 10.857], [7.927, 3.803, 6.471], [4.67, 7.303, 12.12], [8.487, 1.21, 6.668], [8.679, 4.872, 10.994], [1.741, 0.701, 11.628], [0.017, 8.71, 8.843], [9.99, 5.419, 11.758], [3.513, 2.834, 5.877], [4.193, 10.275, 14.41], [8.024, 2.558, 12.776], [0.571, 7.324, 5.433], [4.574, 1.642, 6.25], [4.758, 7.742, 8.271], [5.623, 0.617, 11.923], [4.655, 3.398, 14.443], [5.361, 1.009, 10.376], [8.503, -0.301, 14.962], [0.358, 5.767, 5.872], [0.966, 3.349, 11.362], [0.789, 9.282, 10.133], [5.62, 6.753, 7.334], [9.351, 6.058, 8.397], [1.361, 5.558, 9.88], [8.864, 4.903, 9.412], [4.083, 9.208, 5.856], [3.439, 2.81, 11.527], [1.034, 5.002, 11.405], [9.804, 0.37, 7.09], [9.683, 7.382, 9.248], [4.896, 7.964, 5.132], [0.142, 5.61, 7.492], [4.504, 1.344, 7.855], [9.268, 1.658, 13.317], [1.992, 2.444, 13.619], [0.369, 1.413, 7.795], [4.37, 0.25, 5.433], [4.308, 3.998, 10.903], [9.456, 5.36, 5.136], [1.527, 8.556, 12.523], [3.315, 7.041, 8.438], [1.819, 9.578, 11.326], [9.638, 0.826, 14.673], [8.207, 6.273, 7.283], [3.06, 4.377, 6.191], [7.349, 2.369, 6.88], [6.421, 6.718, 18.021], [10.061, 4.568, 23.459], [6.564, 7.375, 23.514], [8.32, 9.543, 19.474], [1.314, 8.526, 23.083], [10.063, 9.818, 23.46], [8.311, 3.275, 23.088], [1.096, 2.804, 17.957], [1.313, 7.056, 21.693], [1.311, 4.532, 21.501], [3.061, 4.568, 23.455], [3.3, 6.459, 15.433], [1.493, 8.153, 17.415], [3.063, 0.692, 21.985], [4.676, 5.411, 17.735], [8.314, 8.525, 23.088], [6.559, 2.125, 23.515], [6.562, 0.689, 21.99], [1.312, 3.276, 23.083], [8.31, 1.804, 21.701], [6.553, 3.193, 19.699], [3.063, 5.942, 21.985], [8.29, 4.386, 19.439], [4.821, 9.781, 21.502], [6.58, 0.378, 19.92], [3.063, 7.378, 23.51], [4.818, 4.532, 21.503], [4.813, 3.276, 23.085], [2.963, 3.181, 19.719], [3.118, 5.706, 19.804], [1.344, 9.524, 19.301], [8.313, 7.055, 21.699], [8.245, 0.231, 17.876], [6.456, 5.682, 19.803], [8.312, 4.529, 21.505], [3.055, 6.806, 18.041], [10.243, 6.776, 17.843], [9.96, 1.728, 18.101], [4.815, 7.056, 21.697], [10.06, 0.69, 21.988], [3.113, 9.077, 14.581], [7.254, 8.045, 16.637], [1.34, 5.571, 17.881], [8.397, 5.927, 18.069], [8.312, 9.78, 21.505], [6.488, 1.684, 18.288], [6.562, 4.566, 23.462], [10.104, 0.406, 19.794], [2.939, 8.311, 19.509], [9.906, 3.127, 19.67], [1.311, 9.781, 21.501], [6.938, -0.458, 16.116], [10.066, 7.377, 23.511], [4.844, 9.398, 19.325], [4.816, 8.526, 23.086], [1.31, 1.805, 21.694], [1.218, 4.22, 19.432], [1.244, 0.269, 17.65], [5.392, -0.054, 17.738], [10.123, 5.676, 19.848], [6.564, 5.939, 21.989], [4.813, 1.806, 21.695], [10.062, 5.941, 21.986], [6.563, 9.816, 23.464], [3.064, 9.818, 23.453], [9.609, 1.894, 15.95], [3.06, 2.128, 23.509], [6.748, 8.322, 19.366], [4.708, 4.169, 19.435], [3.108, 0.317, 19.661], [10.063, 2.127, 23.512], [9.88, 6.865, 15.894], [5.616, 9.66, 14.756], [2.034, 5.485, 12.561], [7.819, 3.212, 15.794], [4.761, 2.643, 17.992], [6.643, 1.582, 16.211], [4.847, 5.168, 15.491], [6.384, 6.366, 13.977], [8.016, 6.649, 15.241], [6.02, 6.087, 12.319], [9.986, 8.421, 19.06], [7.481, 5.962, 11.412], [3.554, 0.868, 15.5], [3.239, 2.55, 14.834], [2.903, 1.761, 18.04], [6.808, 5.167, 16.263], [2.668, 7.174, 13.514], [8.238, 2.994, 17.857], [1.562, 9.581, 15.873], [0.56, 0.125, 14.546], [4.354, 0.619, 13.01], [5.307, 4.527, 12.113], [2.68, 3.325, 16.13]]}, "run_times": ["melt and quench of 2 cells with the learned potential PET-MAD, 64 runs (166 atoms): 2,128 to 5,548 s each on 4 vCPUs (AMD EPYC, Intel Xeon).", "r²SCAN relaxation, 127 runs (166 atoms): 118 to 1,987 s each on 16 vCPUs (AMD EPYC, Intel Xeon).", "HSE06 single point, 4 runs (166 atoms): 522 to 996 s each on 16 vCPUs (AMD EPYC, Intel Xeon)."]}